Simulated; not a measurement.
{"formula": "Sr2Ir4Ga3Ge", "space_group": "P-4m2", "property": "optical response and colour of a metal", "method": {"name": "r²SCAN", "program": "dft", "known_error": "In our tests on 21 metals, its reflectance near 633 nm missed the measured one by 4 percentage points in the median, but by 19 to 28 in copper, TiN and AuAl₂, and in an earlier test by 38 in VN."}, "notes": ["The spectrum is that of independent particles, without local fields or spin–orbit coupling. The free electrons' damping isn't calculated, but taken as 0.1 eV. The transitions between bands are smeared by 0.1 eV, and their lifetimes, which would smooth peaks and dips, are left out.", "A reflectance is a flat surface's at normal incidence, and the colour is that of its mirror reflection in daylight. They and ε are means over polarisations. The film is free-standing and has that mean ε, and the sunlight is AM1.5G. The sphere is far smaller than the wavelength, and a value for a range is a mean over photon energy.", "The lowest plasmon is taken as the first energy at which ε₁ rises through zero with an ε₂ under 2, or under 5 if that zero is sharp. The strongest peak of energy loss can lie far higher. Over 8 eV ε₁ often grazes zero, so the plasmon can be many eV wide, and another zero could have counted. Its energy hasn't been tested against measurement."], "structure": {"cell": {"a": 4.353, "c": 10.053}, "sites": [["Sr", "2g", 0, 0.5, 0.2403], ["Ir", "1a", 0, 0, 0], ["Ir", "1b", 0.5, 0.5, 0], ["Ir", "2g", 0, 0.5, 0.6217], ["Ga", "1c", 0.5, 0.5, 0.5], ["Ga", "2g", 0, 0.5, 0.8769], ["Ge", "1d", 0, 0, 0.5]], "relaxed_in": "r²SCAN", "starting_structure": "a calculated one from the Alexandria database"}, "values": {"unscreened_plasma_energy_of_free_electrons_eV": 3.97, "least_unscreened_plasma_energy_over_polarisations_eV": 2.58, "polarisation_of_plasmon_and_onset": "across c", "lowest_plasmon_eV": 13.2, "interband_onset_eV": null, "reflectance_percent": {"450 nm": 56, "550 nm": 59, "633 nm": 59, "650 nm": 58}, "permittivity_at_633_nm": {"ε1": -2.8, "ε2": 24}, "interband_ε2": {"0.5 eV": 48, "0.75 eV": 31, "1 eV": 22, "1.25 eV": 25, "1.5 eV": 29, "2 eV": 23, "3 eV": 10, "5 eV": 5.0}, "plasmonic_quality_−ε1/ε2_at_633_nm": 0.12, "colour_CIELAB": {"L*": 81, "a*": -1, "b*": 3, "C*": 3}, "sunlight_absorbed_by_an_opaque_piece_percent": 41, "daylight_through_a_10_nm_film_percent": 22, "width_of_hyperbolic_range_eV": 0.0, "absorption_of_a_small_sphere_in_water_um2_per_um3": {"400 to 700 nm": 17, "700 to 1350 nm": 5.3}, "mean_interband_ε2_from_800_to_2500_nm": 29}, "ground_state": {"method": "r²SCAN", "program": "dft", "energy_above_hull_meV_per_atom": 65, "magnetic_order": "none"}, "notes_on_the_results": {"notes": ["The free electrons' plasma energy is 3.97 eV (4.5 across c and 2.6 along c). The plasmon is given for light polarised across c, where the crystal conducts best. That polarisation's ε₁ first rises through zero at 1.11 eV, but with an ε₂ of 20 that is too damped to count as a plasmon. The lowest zero that is sharp, or has little loss, is the plasmon at 13.20 eV.", "Up to 8 eV, the mean ε₂ of the transitions between bands has a local peak of 30 at 1.4 eV. For light polarised across c, the ε₂ of the transitions between bands is already over 1 at 0.3 eV, the lowest energy that is looked at, so no onset is given. A clear window, in which it stays under 1 just above the plasmon, is looked for only where the plasmon lies under 5 eV.", "At 633 nm, by axis, ε is −4.8 + 24i across c and 1.1 + 23i along c. Depending on the polarisation, it reflects 61% across c and 55% along c, a contrast of 6 points.", "The absorption of a small sphere of it in water has no strong, clear peak between 0.5 and 5 eV, but rises to 74 μm² per μm³ by 5 eV. The sphere's plasmon needs ε₁ near −3.5 and a small ε₂.", "From 4.62 eV to 5.54 eV, ε₁ is negative for one polarisation and positive for another, and that is the widest of several such stretches. But to count as hyperbolic it has to be larger in size than ε₂ in both, and no such range is 0.05 eV wide. Within that stretch it comes nearest at 5.04 eV, where ε is −0.77 + 5.1i across c and 0.95 + 4.5i along c."]}, "run_times": {"this_property": ["r²SCAN single point with independent-particle optics (10 atoms, 294 k-points, 147-point k-mesh for the optics, 159 bands, k·p interpolation between the k-points): 1.9 min on 4 vCPUs (AMD EPYC)."]}}